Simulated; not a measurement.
{"formula": "Ba3CaMo2O9", "space_group": "C2", "property": "band gap and magnetic moments under pressure", "method": {"name": "r²SCAN+U (U = 2.7 eV on Mo), from cells of slightly less and more volume with the shape and atoms relaxed, at 0 K", "program": "dft", "known_error": "In our tests of r²SCAN on nine mostly stiff crystals without moments, the gap's dE/d ln V was on average 1.0 eV from the measured one and its dE/dP 7 meV per GPa, though a soft crystal's error per GPa can be many times that, and those tests say nothing of a magnet's slopes."}, "notes": ["The remaining notes are on the crystal's structure and ground state.", "The gap in r²SCAN+U may be too narrow, but a U on Mo or W can also open a gap in a crystal that is really a metal.", "r²SCAN+U can choose the wrong magnetic order, or give one to a crystal that really has none.", "A U can give moments to a compound with one d electron that really has none, as it does the metal SrVO₃, and VO₂, whose ions really pair.", "With a U, an order of the d orbitals can distort a crystal far more than it really does."], "caution": "Some of these results are doubtful; see the notes after them.", "structure": {"cell": {"a": 10.27, "b": 5.846, "c": 7.241, "beta": 90.74}, "sites": [["Ba", "2a", 0, 0, 0], ["Ba", "4c", 0.1671, 0.4936, 0.3319], ["Ca", "2b", 0, 0.996, 0.5], ["Mo", "4c", 0.1653, 0.4944, 0.8327], ["O", "2a", 0, 0.5008, 0], ["O", "4c", 0.0874, 0.263, 0.6848], ["O", "4c", 0.0919, 0.7333, 0.6954], ["O", "4c", 0.1796, 0.9895, 0.3193], ["O", "4c", 0.2452, 0.2808, 0.0043]], "relaxed_in": "r²SCAN+U (U = 2.7 eV on Mo)", "starting_structure": "a calculated one from the Alexandria database"}, "values": {"gap_slope_with_pressure_meV_per_GPa": null, "gap_slope_with_log_volume_eV": null, "least_direct_gap_slope_with_log_volume_eV": null, "log_moment_slope_with_log_volume": 0.52, "hydrostatic_bulk_modulus_GPa": 118}, "ground_state": {"method": "r²SCAN+U", "program": "dft", "energy_above_hull_meV_per_atom": 10, "band_gap_eV": 0.99, "magnetic_order": "antiferromagnetic"}, "notes_on_the_results": {"notes": ["With 2% less and more volume (steps of 0.02 in ln V), and the shape and atoms relaxed, in the same magnetic order, the pressure changes by +2.52 and −2.19 GPa, which is a bulk modulus of 118 GPa. Each 1% of volume changes a by 0.33%, b by 0.32% and c by 0.35%, and the angles too.", "The r²SCAN+U gap changes by −100 meV when squeezed and by +116 meV when stretched. Those make no single slope. The squeezed side alone gives a dE/d ln V of 5.02 eV and the stretched side 5.80, and neither counts as a result.", "The least direct gap changes by −98 meV when squeezed and by +114 meV when stretched. Those make no single slope. The squeezed side alone gives a dE/d ln V of 4.92 eV and the stretched side 5.71, and neither counts as a result.", "The integral of the spin density's size, which is 0.15 μB per atom, changes by −1.07% when squeezed and by +1.00% when stretched, so d ln m/d ln V is 0.52.", "The remaining notes are on the crystal's structure and ground state.", "The crystal's relaxation began in space group P-3m1 with 15 atoms in the primitive cell, and didn't keep that symmetry."]}, "run_times": {"this_property": ["r²SCAN+U relaxation in a fixed cell, 7 runs (30 atoms, 90 k-points, spin-polarised): from 89 s (7 steps) to 1.9 min (6 steps) on 16 vCPUs, summing to 12 min.", "r²SCAN+U single point with band energies, 3 runs (30 atoms, 90 k-points, bands at 35 k-points, spin-polarised): 47 to 69 s each on 16 vCPUs (AMD EPYC), summing to 2.8 min.", "Together these used 4.0 vCPU-hours."]}}